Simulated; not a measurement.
{"formula": "V2O5", "space_group": "Fdd2", "property": "Seebeck coefficient against doping and temperature", "of": {"carriers": "holes"}, "method": {"name": "Boltzmann equation at a constant relaxation time, on HSE06's bands with spin–orbit coupling, as our own script fitted them to its levels and r²SCAN's", "program": "The DFT code and BoltzTraP2 26.3.1", "known_error": "In our only tests with gaps over 1 eV in r²SCAN, on three oxides and TiCoSb, whose gaps reach 2.2 eV, it fell short of all 14 measured coefficients, typically by a third. Our checks add no k-points between the lines that a note describes, so a value can occasionally be off by several times what they show, above all where many bands cross near an edge, as in a supercell."}, "notes": ["Each mass is that of one parabolic band with as many holes and the same conductivity or Seebeck coefficient.", "The values without an axis are for grains of all orientations side by side.", "While one sign of carrier conducts, the coefficient depends on how the relaxation time changes with energy, and not on its length. The second set of values has scattering in proportion to the density of states, which in doped crystals missed measurements by more, nearly always falling short, and sometimes had the wrong sign.", "Doping only moves the Fermi level in the static crystal's bands, which is crude at 10²¹ per cm³. Phonon drag and polarons are left out, and whether the crystal can be so doped or so heated isn't calculated.", "The remaining notes are on the crystal's structure and ground state.", "In our tests on thirteen oxides of pentavalent V, the gap in r²SCAN was from 13% narrower than the measured one to 30% wider, and more often wider."], "caution": "Some of these results are doubtful; see the notes after them.", "structure": {"cell": {"a": 10.146, "b": 19.975, "c": 5.525}, "sites": [["V", "16b", 0.0423, 0.0802, 0], ["O", "8a", 0, 0, 0.1127], ["O", "16b", 0.1018, 0.372, 0.4539], ["O", "16b", 0.1345, 0.3213, 0.0006]], "relaxed_in": "r²SCAN", "starting_structure": "a calculated one from the Alexandria database"}, "values": {"net_doping_per_cm3": [1e+18, 1e+19, 1e+20, 1e+21], "seebeck_coefficient_microvolt_per_K": {"300 K": [800, 602, 404, 209], "600 K": [845, 646, 448, 248], "900 K": [866, 668, 469, 269]}, "seebeck_coefficient_with_scattering_by_density_of_states_microvolt_per_K": {"300 K": [768, 570, 373, 190], "600 K": [845, 647, 449, 252], "900 K": [871, 673, 474, 275]}, "seebeck_coefficient_by_axis_microvolt_per_K": {"a": {"300 K": [825, 626, 428, 229], "600 K": [857, 658, 460, 258], "900 K": [868, 669, 471, 270]}, "b": {"300 K": [null, null, null, 218], "600 K": [871, 673, 474, 278], "900 K": [917, 718, 520, 323]}, "c": {"300 K": [780, 582, 383, 188], "600 K": [825, 626, 428, 228], "900 K": [850, 652, 453, 253]}}, "conductivity_over_relaxation_time_1e18_per_ohm_m_s": {"300 K": [0.0026, 0.026, 0.26, 2.5], "600 K": [0.0021, 0.021, 0.21, 2.0], "900 K": [0.0017, 0.017, 0.17, 1.7]}, "conductivity_over_relaxation_time_by_axis_1e18_per_ohm_m_s": {"a": {"300 K": [0.0034, 0.034, 0.34, 3.5], "600 K": [0.0032, 0.032, 0.32, 3.1], "900 K": [0.0027, 0.027, 0.27, 2.7]}, "b": {"300 K": [null, null, null, 0.53], "600 K": [0.00052, 0.0052, 0.052, 0.51], "900 K": [0.00051, 0.0051, 0.051, 0.51]}, "c": {"300 K": [0.0038, 0.038, 0.38, 3.5], "600 K": [0.0026, 0.026, 0.26, 2.4], "900 K": [0.002, 0.02, 0.2, 1.9]}}, "fermi_level_below_the_valence_band_top_eV": {"300 K": [-0.18, -0.12, -0.06, 0.01], "600 K": [-0.41, -0.29, -0.17, -0.05], "900 K": [-0.65, -0.47, -0.29, -0.11]}, "conductivity_mass_in_electron_masses": {"300 K": [11, 11, 11, 11], "600 K": [13, 13, 13, 14], "900 K": [16, 16, 16, 17]}, "seebeck_mass_in_electron_masses": {"300 K": [11, 11, 11, 10], "600 K": [7.6, 7.6, 7.5, 7.2], "900 K": [6.0, 6.0, 5.9, 5.7]}, "highest_power_factor_over_relaxation_time_1e10_W_per_m_K2_s": {"300 K": 11, "600 K": 12, "900 K": 12}, "doping_at_that_power_factor_per_cm3": {"300 K": 1e+21, "600 K": 1e+21, "900 K": 1e+21}, "seebeck_coefficient_at_that_power_factor_microvolt_per_K": {"300 K": 209, "600 K": 248, "900 K": 269}, "gap_of_these_bands_eV": 4.33}, "ground_state": {"method": "r²SCAN", "program": "dft", "energy_above_hull_meV_per_atom": 52, "magnetic_order": "none"}, "notes_on_the_results": {"notes": ["The holes are so heavy that they may hop rather than move in bands, which the calculation assumes.", "The bands are r²SCAN's, corrected by a fit to HSE06's own levels at 42 k-points. Near the edges the fit misses a point that is left out of it by about 6 meV, on average.", "The bands have a gap of 4.33 eV, against a gap of 3.19 eV in r²SCAN with spin–orbit coupling.", "Within 0.3 eV of their top, the valence bands have maxima at Γ (one valley), at the zone-boundary point k = (0, 1, 0) (one valley, 0.03 eV lower), at Γ (one valley, 0.22 eV lower), at a point near k = (0, 0, 0.5) (2 valleys, in one spin–orbit branch, 0.22 eV lower) and further off at other points. Here k is in the reciprocal axes of the conventional cell. Valleys with a barrier of under 15 meV between them count as one. Where the coupling parts the spins, a valley that is named for a point may lie beside it. Where two bands cross, the interpolation can make the crossing look like a valley.", "The sums count the calculated bands' states within 1.2 eV of the band edges, with BoltzTraP2's limit on the Fermi function's argument (fd._FD_XMAX) set to 60. For the second set, our script finds the mean squared velocity at each energy in bins of 0.005 meV, on up to eight randomly shifted k-meshes.", "BoltzTraP2 interpolated the bands from 761 k-points that symmetry leaves distinct, and misses further points near the edges by about 1 meV. The crystal's lattice planes lie up to 10.0 Å apart, so each k-point near a band edge was put on a line of 16 across the zone, at right angles to those planes. As a check, the sums were repeated with lines of half as many, and with a Fourier series that is smoother from one line to the next, each time with other random shifts. That changes the given tables of Seebeck coefficients and conductivities by 5% or less, with a coefficient's size taken as at least 86 μV/K and at most 500. Any that it changes by over 5%, or doesn't give, is null, as is an axis's coefficient wherever its conductivity is. So is any mass or power factor that rests on one, or itself changes by over 10%, or whose best doping isn't settled.", "The highest power factor is sought among the dopings of 10¹⁷ to 10²¹ per cm³ that give the coefficient the carriers' own sign, and leave the Fermi level within 0.5 eV of the gap. At 300, 600 and 900 K it is still rising at one of those limits.", "The remaining notes are on the crystal's structure and ground state.", "The crystal lies 52 meV per atom above another structure of this formula, one from our own calculations in space group P4/n.", "Another structure of this formula, a measured one (COD 2020756) in space group Pmmn, lies 40 meV per atom below the crystal."]}, "run_times": {"this_property": ["r²SCAN+SOC single point with band energies, 5 runs (14 atoms, 48 k-points): from 11 s (bands at 4 k-points) to 41 s (bands at 80 k-points) on 16 vCPUs (AMD EPYC), summing to 2.2 min.", "Gaussian-process model of a hybrid's correction to the bands, 3 runs: 2 to 3 s each on 4 vCPUs (AMD EPYC), summing to 7 s.", "HSE06+SOC single point with band energies, 2 runs (14 atoms, 12 k-points, light settings): 2.9 min (bands at 16 k-points) and 3.3 min (bands at 20 k-points) on 16 vCPUs (AMD EPYC).", "r²SCAN+SOC single point with band energies, 5 runs (14 atoms, 48 k-points): from 69 s to 11 min (both of those: bands at 120 k-points) on 16 vCPUs (Intel Xeon), summing to 20 min.", "BoltzTraP2, band interpolation and Boltzmann transport, 3 runs (14 atoms, 32 bands): from 47 s (423 irreducible k-points) to 60 s (761 irreducible k-points) on 4 vCPUs (AMD EPYC), summing to 2.6 min.", "BoltzTraP2, band interpolation and search for valleys (14 atoms, 32 bands, 166 irreducible k-points): 4 s on 4 vCPUs (AMD EPYC).", "Together these used 7.7 vCPU-hours."]}}